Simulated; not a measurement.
{"subject": "A step of wet etching: the Si–P bond of SiH₂(OH)–PH₂, attacked in water by peracetic acid with HF, as an oxidant, with 3 further water molecules", "context": "The cluster is a free molecule that stands for one site of phosphorus-doped silicon, with no lattice to hold it. The etchant is met in mixtures of HF, H₂O₂ and acetic acid. Clusters and etchants are crossed systematically, so this needn't be a workable etch, and one step's rate isn't a film's etch rate.", "cluster_smiles": "O[SiH2:1][PH2:2]", "etchant_smiles": "[OH:3][O:4]C(C)=O.F", "numbered_atoms": "1 is the centre, 2 leaves it, and 3 or an atom like it attacks, and parts from 4. Protons on N, O, S and halogens are free to move, so the names are of the starting forms.", "total_charge": 0, "method": {"search": "A learned potential (OrbMol-v2), with a correction for the solvent that we fitted to DFT, searched at random for the complexes, intermediates and saddles, with protons passing directly or by way of the other molecules. It kept only paths on which the named etchant breaks the named bond, though a water may bind the centre too, and which leave the cluster's other bonds whole. So an attack by another of the molecules, on another bond or on a capping group may be faster. Most of that search ran on a quicker network that we taught to copy the potential, which then refined the lowest. A further search sought only a 1,2-shift, in which the oxidant's O binds one end of the bond, and the other end moves on to it as the oxidant splits. All structures are closed shells, so no path by way of radicals, or of the solid's own electrons and holes, was searched.", "structures_and_vibrations": "B3LYP-D4 in PySCF, in a C-PCM continuum of water with SMD's radii (but at least 2 Å for metals), then converged the lowest candidates, followed each saddle downhill to both its ends by relaxations in short steps, and gave the vibrations, by differences of its forces. Its basis is def2-SVP on H to F, and def2-TZVP on heavier atoms without the main groups' f functions, with diffuse functions on N, chalcogens and halogens. Every structure, vibration and energy here is from DFT or beyond. ", "energies": "Final energies are single points by PySCF, in the def2-TZVPD basis with density fitting, in SMD's continuum of water at 25 °C, with SMD18's radii for Br and I and at least 2 Å for each metal. Elements past Kr have def2's scalar-relativistic core potentials, and there is no other relativity, no spin–orbit coupling and no counterpoise correction. The second continuum is C-PCM, with 1.2 times the van der Waals radii (1.32 Å for H, and at least 2.4 Å for metals) and no surface tensions. The values in a vacuum are on the same structures. There most ions with two or more negative charges don't bind their last electrons, which only the basis holds in. CCSD(T) is a composite estimate of its basis limit in a vacuum, with ωB97M-V's solvation energy added: Hartree–Fock in quadruple zeta, MP2's correlation extrapolated from triple and quadruple zeta (both by PySCF), and Psi4's DLPNO-CCSD(T) less its local MP2 in triple zeta, with its normal cut-offs, but for a tight one on pairs and looser ones on triples. The bases are jun-cc-pV(n+d)Z for H, B to F and Al to Cl, cc-pwCVnZ for the d block, and aug-cc-pwCVnZ less its highest diffuse shell for the heavier p block, with core potentials from Cu on. The d block's outer cores and the heavier p block's d shells are correlated, and other cores are frozen. On 14 small reactions of ours, the local approximation was 0.014 eV (0.6% of their mean size) from canonical CCSD(T) on average, and at most 0.04 eV (3%), and bound every complex a little too weakly.", "charges_and_bond_orders": "Charges, Wiberg's bond orders (both in intrinsic atomic orbitals) and frontier levels are ωB97M-V's in SMD. Atoms are numbered by their lines in that point's own structure, and angles are in degrees.", "free_energies": "A free energy adds to each method's energy the zero-point and thermal terms of a rigid rotor and harmonic oscillator, with Grimme's free-rotor entropy for soft modes, at 1 mol/L. Each state is the lowest arrangement that was found for it, with no symmetry number or entropy of conformers, so values are for one bond. Changes of conformer and of hydrogen bonds, the moves of protons away from an intermediate's centre or within the reactants' and products' complexes, and a metal's uptake of water are all taken to be fast.", "barriers_and_rates": "The barrier is the largest rise in free energy along the path, from the separate reactants, their complex, or any intermediate that is reached before that rise's top. B3LYP-D4, with estimated thermal terms, judges which minima off the path are so reached. But where such a minimum seemed deep enough to raise the barrier, and its way in lay within about 30 kJ/mol of that top, ωB97M-V at 25 °C settles it for all methods. Every method's barrier is along the path that is lowest by ωB97M-V, which needn't be its own lowest. Rates are Eyring's, with no tunnelling or recrossing. The continuum is that of pure water at 25 °C at every temperature, which is a rough stand-in for a hot or concentrated bath, and its own entropy is counted in the energy. Bringing molecules together costs a gas's entropy here, so a barrier from the separate reactants probably grows too fast with temperature, by roughly 15 kJ/mol in 100 K, and these rates give no reliable activation energy."}, "known_errors": "These calculations missed their check against measurements, in every method. On 31 measured rates of molecules in water, ωB97M-V's barriers are 13 kJ/mol (17%) off on average, which is over a hundredfold in rate. It orders 49 of 53 clearly different pairs of molecules' rates rightly, but its differences are about as far off as the measured ones are large. Against 19 etch rates of Si, Ge and their compounds, each taken as one site's barrier, it's 27 kJ/mol (30%) off, and orders only 16 of 21 clear pairs rightly, so it doesn't predict selectivities. Its 22 activation energies are 30 kJ/mol (51%) too low on average. No molecule tested an oxidation, fluoride's attack on Si, or any bond of Si or Ge but Si–O, and nothing tested HfO₂, ZrO₂, a low-k film or any III–V compound but AlN. In our oxidations by peroxides, ωB97M-V is on average 14 kJ/mol (about 12% of the barrier) above CCSD(T) at 100 highest saddles whose O–O is over 1.7 Å, by up to 49, but on average level with it at 292 shorter ones. So a barrier with a long O–O is probably too high, and its choice between two mechanisms with unlike O–O lengths is unreliable. The products' complex is the lowest oxidised form that was found, which may lie further steps beyond the last saddle. In our own tests, three new searches in place of the one, with an earlier and less thorough way of following them up, moved 102 barriers by 4 kJ/mol (6%) on average, 13 of them by over 10, and by at most 26. Converging and vibrating the structures again in a triple-zeta basis on every atom moved 21 smaller cases' barriers by 1.2 kJ/mol (1.4%) on average, and by at most 4. The forces leave out the grid's response. Adding it, on a finer grid, moved 34 structures' free energies by 0.3 kJ/mol on average (0.4% of a typical barrier), and by at most 3.", "separate_reactants": {"about": "The zero of every level is the cluster alone at 1 mol/L, and the etchant together with its waters at 1 mol/L, each in the continuum. That leaves out the coming together of C₂H₄O₃ and HF from a dilute bath, whose free energy is +7 kJ/mol by ωB97M-V at 1 mol/L, from three waters round each.", "cluster": {"centre": "Si2", "centre's_charge": 1.01, "centre's_neighbours": [{"atoms": "Si2–P3", "group": "PH₂, which leaves", "length_ang": 2.26, "bond_order": 0.98, "charge": -0.17}, {"atoms": "Si2–O1", "group": "OH", "length_ang": 1.663, "bond_order": 0.74, "charge": -0.91, "hydrogen_bonds_accepted": 0, "angle_from_the_leaving_atom": 115}, {"atoms": "Si2–H5", "group": "H", "length_ang": 1.486, "bond_order": 0.89, "charge": -0.18, "angle_from_the_leaving_atom": 107}, {"atoms": "Si2–H6", "group": "H", "length_ang": 1.48, "bond_order": 0.92, "charge": -0.16, "angle_from_the_leaving_atom": 109}], "highest_filled_eV": -9.436, "lowest_empty_eV": 1.012}, "etchant_with_its_waters": {"molecules": "C₂H₄O₃ + HF + 3 H₂O", "highest_filled_eV": -11.069}}, "mechanism": "oxidation in several steps", "lowest_path_found": [{"point": "the reactants' complex", "molecules": "C₂H₄O₃ + SiH₅PO + F⁻ + H₃O⁺ + 2 H₂O", "free_energy_at_25_C_kJ_per_mol": {"ωB97M-V": 24.9, "PBE0-D3(BJ)": 15.4, "r²SCAN-D4": 15.3, "LC-ωPBE-D3(BJ)": 20.5}, "energy_without_thermal_terms_by_ωB97M-V_kJ_per_mol": -34.9, "centre": "Si2", "centre's_charge": 0.99, "centre's_neighbours": [{"atoms": "Si2–P3", "group": "PH₂, which leaves", "length_ang": 2.258, "bond_order": 0.99, "charge": -0.16}, {"atoms": "Si2–O1", "group": "OH", "length_ang": 1.661, "bond_order": 0.73, "charge": -0.89, "hydrogen_bonds_accepted": 1, "angle_from_the_leaving_atom": 115}, {"atoms": "Si2–H14", "group": "H", "length_ang": 1.484, "bond_order": 0.91, "charge": -0.17, "angle_from_the_leaving_atom": 108}, {"atoms": "Si2–H15", "group": "H", "length_ang": 1.483, "bond_order": 0.91, "charge": -0.17, "angle_from_the_leaving_atom": 107}]}, {"point": "saddle 1", "what": "Between the two ends of its descents, Si2–O4 forms and H26 moves from O4 to O11.", "unstable_mode_per_cm": "315i", "that_mode_mostly_changes": ["O4–H26", "O11–H26"], "free_energy_at_25_C_kJ_per_mol": {"ωB97M-V": 57.1, "PBE0-D3(BJ)": 51.0, "r²SCAN-D4": 48.6, "LC-ωPBE-D3(BJ)": 51.1, "ωB97M-V in C-PCM": 60.7}, "energy_without_thermal_terms_by_ωB97M-V_kJ_per_mol": 11.8, "note": "By ωB97M-V, with the thermal terms, it lies under a neighbouring minimum, and so is no barrier from that side.", "centre": "Si2", "centre's_charge": 0.98, "centre's_neighbours": [{"atoms": "Si2–P3", "group": "PH₂, which leaves", "length_ang": 2.27, "bond_order": 0.96, "charge": -0.17}, {"atoms": "Si2–O1", "group": "OH", "length_ang": 1.779, "bond_order": 0.53, "charge": -0.83, "hydrogen_bonds_accepted": 1, "angle_from_the_leaving_atom": 97}, {"atoms": "Si2–O4", "group": "O(O)", "length_ang": 2.07, "bond_order": 0.31, "charge": -0.44, "hydrogen_bonds_accepted": 1, "angle_from_the_leaving_atom": 88}, {"atoms": "Si2–H14", "group": "H", "length_ang": 1.479, "bond_order": 0.89, "charge": -0.18, "angle_from_the_leaving_atom": 117}, {"atoms": "Si2–H15", "group": "H", "length_ang": 1.48, "bond_order": 0.88, "charge": -0.2, "angle_from_the_leaving_atom": 120}], "other_changing_bonds": [{"atoms": "O4–H26", "length_ang": 1.273, "bond_order": 0.36}, {"atoms": "O11–H26", "length_ang": 1.15, "bond_order": 0.48}]}, {"point": "intermediate 1", "what": "an adduct", "molecules": "SiC₂H₈PO₄⁻ + HF + H₃O⁺ + 2 H₂O", "free_energy_at_25_C_kJ_per_mol": {"ωB97M-V": 59.9, "PBE0-D3(BJ)": 52.8, "r²SCAN-D4": 49.3, "LC-ωPBE-D3(BJ)": 53.2, "ωB97M-V in C-PCM": 66.5}, "energy_without_thermal_terms_by_ωB97M-V_kJ_per_mol": 11.1, "centre": "Si2", "centre's_charge": 0.98, "centre's_neighbours": [{"atoms": "Si2–P3", "group": "PH₂, which leaves", "length_ang": 2.274, "bond_order": 0.95, "charge": -0.18}, {"atoms": "Si2–O1", "group": "OH", "length_ang": 1.821, "bond_order": 0.49, "charge": -0.82, "hydrogen_bonds_accepted": 1, "angle_from_the_leaving_atom": 94}, {"atoms": "Si2–O4", "group": "O(O)", "length_ang": 1.945, "bond_order": 0.39, "charge": -0.48, "hydrogen_bonds_accepted": 1, "angle_from_the_leaving_atom": 91}, {"atoms": "Si2–H14", "group": "H", "length_ang": 1.482, "bond_order": 0.88, "charge": -0.19, "angle_from_the_leaving_atom": 118}, {"atoms": "Si2–H15", "group": "H", "length_ang": 1.483, "bond_order": 0.88, "charge": -0.2, "angle_from_the_leaving_atom": 120}]}, {"point": "saddle 2", "what": "Between the two ends of its descents, P3–O4 forms, Si2–P3 breaks, O4–O5 breaks, H13 moves from O1 to O5 and H22 moves from F9 to O1.", "unstable_mode_per_cm": "284i", "that_mode_mostly_changes": ["O4–O5", "P3–O4"], "free_energy_at_25_C_kJ_per_mol": {"ωB97M-V": 89.7, "PBE0-D3(BJ)": 75.3, "r²SCAN-D4": 52.7, "LC-ωPBE-D3(BJ)": 100.9, "ωB97M-V in C-PCM": 95.8}, "energy_without_thermal_terms_by_ωB97M-V_kJ_per_mol": 37.1, "centre": "Si2", "centre's_charge": 1.06, "centre's_neighbours": [{"atoms": "Si2–P3", "group": "PH₂, which leaves", "length_ang": 2.366, "bond_order": 0.77, "charge": -0.21}, {"atoms": "Si2–O1", "group": "OH", "length_ang": 1.756, "bond_order": 0.57, "charge": -0.82, "hydrogen_bonds_accepted": 1, "angle_from_the_leaving_atom": 149}, {"atoms": "Si2–O4", "group": "O(O)", "length_ang": 1.797, "bond_order": 0.49, "charge": -0.52, "hydrogen_bonds_accepted": 1, "angle_from_the_leaving_atom": 79}, {"atoms": "Si2–H14", "group": "H", "length_ang": 1.509, "bond_order": 0.81, "charge": -0.23, "angle_from_the_leaving_atom": 85}, {"atoms": "Si2–H15", "group": "H", "length_ang": 1.481, "bond_order": 0.89, "charge": -0.2, "angle_from_the_leaving_atom": 105}], "other_changing_bonds": [{"atoms": "O1–H22", "length_ang": 1.366, "bond_order": 0.29}, {"atoms": "P3–O4", "length_ang": 2.69, "bond_order": 0.12}, {"atoms": "O4–O5", "length_ang": 1.561, "bond_order": 0.83}, {"atoms": "F9–H22", "length_ang": 1.033, "bond_order": 0.53}]}, {"point": "the products' complex", "molecules": "C₂H₄O₂ + SiH₃OF + H₃PO + 3 H₂O", "free_energy_at_25_C_kJ_per_mol": {"ωB97M-V": -417.5, "PBE0-D3(BJ)": -403.9, "r²SCAN-D4": -413.1, "LC-ωPBE-D3(BJ)": -422.1, "ωB97M-V in C-PCM": -417.3}, "energy_without_thermal_terms_by_ωB97M-V_kJ_per_mol": -476.7, "centre": "Si2", "centre's_charge": 1.44, "centre's_neighbours": [{"atoms": "Si2–P3", "group": "PH₃(O), which leaves", "length_ang": 4.613, "bond_order": 0, "charge": 1.26}, {"atoms": "Si2–O1", "group": "OH", "length_ang": 1.618, "bond_order": 0.85, "charge": -0.94, "hydrogen_bonds_accepted": 0}, {"atoms": "Si2–F9", "group": "F", "length_ang": 1.639, "bond_order": 0.58, "charge": -0.59, "hydrogen_bonds_accepted": 1}, {"atoms": "Si2–H14", "group": "H", "length_ang": 1.473, "bond_order": 0.89, "charge": -0.18}, {"atoms": "Si2–H15", "group": "H", "length_ang": 1.476, "bond_order": 0.87, "charge": -0.21}]}], "barrier": {"at_25_C_kJ_per_mol": {"ωB97M-V": 89.7, "PBE0-D3(BJ)": 75.3, "r²SCAN-D4": 52.7, "LC-ωPBE-D3(BJ)": 100.9, "ωB97M-V in C-PCM": 95.8}, "range_over_the_methods_kJ_per_mol": 48.2, "that_range_as_percent_of_ωB97M-V's_barrier": 54, "by_ωB97M-V_it_runs": "from the separate reactants to saddle 2", "its_parts_by_ωB97M-V_kJ_per_mol": {"energy_in_a_vacuum": 51.1, "the_continuum": -14.0, "zero_point_energy": 2.7, "thermal_enthalpy": -0.4, "minus_T_times_entropy": 50.3}, "the_same_rise_by_the_structures'_B3LYP-D4_kJ_per_mol": 75.2}, "rates": [{"celsius": 25, "barrier_by_ωB97M-V_kJ_per_mol": 89.7, "log10_of_the_rate_per_second_with_1_mol_per_L_of_etchant_with_its_parts_together": {"ωB97M-V": -2.9, "PBE0-D3(BJ)": -0.4, "r²SCAN-D4": 3.6, "LC-ωPBE-D3(BJ)": -4.9, "ωB97M-V in C-PCM": -4.0}}, {"celsius": 80, "barrier_by_ωB97M-V_kJ_per_mol": 99.6, "log10_of_the_rate_per_second_with_1_mol_per_L_of_etchant_with_its_parts_together": {"ωB97M-V": -1.9, "PBE0-D3(BJ)": 0.3, "r²SCAN-D4": 3.6, "LC-ωPBE-D3(BJ)": -3.5, "ωB97M-V in C-PCM": -2.8}}], "another_path": {"mechanism": "oxidation in several steps", "points": ["the reactants' complex", {"point": "saddle 3", "what": "Between the two ends of its descents, P3–O4 forms, O4–O5 breaks, H18 moves from O4 to F9, H24 moves from O10 to O8 and H26 moves from O11 to O10.", "unstable_mode_per_cm": "503i", "that_mode_mostly_changes": ["O4–O5", "P3–O4"], "free_energy_at_25_C_kJ_per_mol": {"ωB97M-V": 90.8, "PBE0-D3(BJ)": 68.2, "r²SCAN-D4": 41.3, "LC-ωPBE-D3(BJ)": 105.5, "ωB97M-V in C-PCM": 87.7}, "energy_without_thermal_terms_by_ωB97M-V_kJ_per_mol": 42.0, "centre": "Si2", "centre's_charge": 1.01, "centre's_neighbours": [{"atoms": "Si2–P3", "group": "PH₂, which leaves", "length_ang": 2.271, "bond_order": 0.93, "charge": -0.03}, {"atoms": "Si2–O1", "group": "OH", "length_ang": 1.655, "bond_order": 0.75, "charge": -0.91, "hydrogen_bonds_accepted": 1, "angle_from_the_leaving_atom": 108}, {"atoms": "Si2–H14", "group": "H", "length_ang": 1.479, "bond_order": 0.92, "charge": -0.15, "angle_from_the_leaving_atom": 108}, {"atoms": "Si2–H15", "group": "H", "length_ang": 1.483, "bond_order": 0.89, "charge": -0.17, "angle_from_the_leaving_atom": 111}], "other_changing_bonds": [{"atoms": "P3–O4", "length_ang": 2.416, "bond_order": 0.24}, {"atoms": "O4–O5", "length_ang": 1.666, "bond_order": 0.73}]}, {"point": "intermediate 2", "what": "an intermediate with the bond whole, after the oxidant has split", "molecules": "SiH₅PO₂ + C₂H₄O₂ + HF + 3 H₂O", "free_energy_at_25_C_kJ_per_mol": {"ωB97M-V": -309.4, "PBE0-D3(BJ)": -321.0, "r²SCAN-D4": -318.9, "LC-ωPBE-D3(BJ)": -327.2, "ωB97M-V in C-PCM": -315.0}, "energy_without_thermal_terms_by_ωB97M-V_kJ_per_mol": -367.9, "centre": "Si2", "centre's_charge": 1.0, "centre's_neighbours": [{"atoms": "Si2–P3", "group": "PH₂(O), which leaves", "length_ang": 2.296, "bond_order": 0.81, "charge": 0.98}, {"atoms": "Si2–O1", "group": "OH", "length_ang": 1.632, "bond_order": 0.81, "charge": -0.93, "hydrogen_bonds_accepted": 0, "angle_from_the_leaving_atom": 110}, {"atoms": "Si2–H14", "group": "H", "length_ang": 1.478, "bond_order": 0.92, "charge": -0.14, "angle_from_the_leaving_atom": 106}, {"atoms": "Si2–H15", "group": "H", "length_ang": 1.481, "bond_order": 0.9, "charge": -0.16, "angle_from_the_leaving_atom": 105}]}, {"point": "saddle 4", "what": "Between the two ends of its descents, Si2–F9 forms and H24 moves from O10 to O4.", "unstable_mode_per_cm": "28, which isn't imaginary", "that_mode_mostly_changes": ["Si2–F9"], "free_energy_at_25_C_kJ_per_mol": {"ωB97M-V": -280.9, "PBE0-D3(BJ)": -284.5, "r²SCAN-D4": -286.0, "LC-ωPBE-D3(BJ)": -297.6, "ωB97M-V in C-PCM": -274.6}, "energy_without_thermal_terms_by_ωB97M-V_kJ_per_mol": -345.3, "centre": "Si2", "centre's_charge": 1.0, "centre's_neighbours": [{"atoms": "Si2–P3", "group": "PH₂(O), which leaves", "length_ang": 2.303, "bond_order": 0.81, "charge": 0.99}, {"atoms": "Si2–O1", "group": "OH", "length_ang": 1.675, "bond_order": 0.7, "charge": -0.93, "hydrogen_bonds_accepted": 0, "angle_from_the_leaving_atom": 104}, {"atoms": "Si2–F9", "group": "F", "length_ang": 2.456, "bond_order": 0.12, "charge": -0.65, "hydrogen_bonds_accepted": 2, "angle_from_the_leaving_atom": 76}, {"atoms": "Si2–H14", "group": "H", "length_ang": 1.474, "bond_order": 0.9, "charge": -0.16, "angle_from_the_leaving_atom": 111}, {"atoms": "Si2–H15", "group": "H", "length_ang": 1.469, "bond_order": 0.93, "charge": -0.15, "angle_from_the_leaving_atom": 111}], "other_changing_bonds": [{"atoms": "O4–H24", "length_ang": 1.54, "bond_order": 0.18}, {"atoms": "O10–H24", "length_ang": 1.027, "bond_order": 0.65}]}, {"point": "intermediate 3", "what": "an adduct, after the oxidant has split", "molecules": "SiH₆PO₂F + C₂H₄O₂ + 3 H₂O", "free_energy_at_25_C_kJ_per_mol": {"ωB97M-V": -369.2, "PBE0-D3(BJ)": -360.0, "r²SCAN-D4": -359.3, "LC-ωPBE-D3(BJ)": -373.2, "ωB97M-V in C-PCM": -369.6}, "energy_without_thermal_terms_by_ωB97M-V_kJ_per_mol": -433.8, "centre": "Si2", "centre's_charge": 1.25, "centre's_neighbours": [{"atoms": "Si2–P3", "group": "PH₂(O), which leaves", "length_ang": 2.573, "bond_order": 0.48, "charge": 0.75}, {"atoms": "Si2–O1", "group": "OH", "length_ang": 1.672, "bond_order": 0.7, "charge": -0.88, "hydrogen_bonds_accepted": 1, "angle_from_the_leaving_atom": 88}, {"atoms": "Si2–F9", "group": "F", "length_ang": 1.704, "bond_order": 0.48, "charge": -0.62, "hydrogen_bonds_accepted": 1, "angle_from_the_leaving_atom": 177}, {"atoms": "Si2–H14", "group": "H", "length_ang": 1.479, "bond_order": 0.85, "charge": -0.2, "angle_from_the_leaving_atom": 81}, {"atoms": "Si2–H15", "group": "H", "length_ang": 1.474, "bond_order": 0.85, "charge": -0.21, "angle_from_the_leaving_atom": 83}]}, {"point": "saddle 5", "what": "Between the two ends of its descents, Si2–P3 breaks.", "unstable_mode_per_cm": "94i", "that_mode_mostly_changes": ["Si2–P3"], "free_energy_at_25_C_kJ_per_mol": {"ωB97M-V": -374.8, "PBE0-D3(BJ)": -357.6, "r²SCAN-D4": -356.7, "LC-ωPBE-D3(BJ)": -371.3, "ωB97M-V in C-PCM": -374.8}, "energy_without_thermal_terms_by_ωB97M-V_kJ_per_mol": -435.5, "note": "By ωB97M-V, with the thermal terms, it lies under a neighbouring minimum, and so is no barrier from that side.", "centre": "Si2", "centre's_charge": 1.35, "centre's_neighbours": [{"atoms": "Si2–P3", "group": "PH₂(O), which leaves", "length_ang": 2.939, "bond_order": 0.26, "charge": 0.63}, {"atoms": "Si2–O1", "group": "OH", "length_ang": 1.655, "bond_order": 0.73, "charge": -0.88, "hydrogen_bonds_accepted": 1, "angle_from_the_leaving_atom": 86}, {"atoms": "Si2–F9", "group": "F", "length_ang": 1.663, "bond_order": 0.54, "charge": -0.6, "hydrogen_bonds_accepted": 1, "angle_from_the_leaving_atom": 173}, {"atoms": "Si2–H14", "group": "H", "length_ang": 1.469, "bond_order": 0.88, "charge": -0.18, "angle_from_the_leaving_atom": 76}, {"atoms": "Si2–H15", "group": "H", "length_ang": 1.467, "bond_order": 0.86, "charge": -0.2, "angle_from_the_leaving_atom": 74}]}, "the products' complex"], "barrier_at_25_C_kJ_per_mol": {"ωB97M-V": 90.8, "PBE0-D3(BJ)": 68.2, "r²SCAN-D4": 41.3, "LC-ωPBE-D3(BJ)": 105.5, "ωB97M-V in C-PCM": 87.7}}, "a_third_path": {"mechanism": "oxidation in several steps", "points": ["the reactants' complex", {"point": "saddle 6", "what": "Between the two ends of its descents, P3–O4 forms and O4–O5 breaks.", "unstable_mode_per_cm": "515i", "that_mode_mostly_changes": ["O4–O5", "P3–O4"], "free_energy_at_25_C_kJ_per_mol": {"ωB97M-V": 98.9, "PBE0-D3(BJ)": 76.4, "r²SCAN-D4": 48.5, "LC-ωPBE-D3(BJ)": 114.8, "ωB97M-V in C-PCM": 98.8}, "energy_without_thermal_terms_by_ωB97M-V_kJ_per_mol": 46.2, "centre": "Si2", "centre's_charge": 1.02, "centre's_neighbours": [{"atoms": "Si2–P3", "group": "PH₂(O), which leaves", "length_ang": 2.269, "bond_order": 0.93, "charge": -0.02}, {"atoms": "Si2–O1", "group": "OH", "length_ang": 1.65, "bond_order": 0.76, "charge": -0.91, "hydrogen_bonds_accepted": 1, "angle_from_the_leaving_atom": 109}, {"atoms": "Si2–H14", "group": "H", "length_ang": 1.484, "bond_order": 0.89, "charge": -0.17, "angle_from_the_leaving_atom": 111}, {"atoms": "Si2–H15", "group": "H", "length_ang": 1.479, "bond_order": 0.92, "charge": -0.16, "angle_from_the_leaving_atom": 108}], "other_changing_bonds": [{"atoms": "P3–O4", "length_ang": 2.345, "bond_order": 0.26}, {"atoms": "O4–O5", "length_ang": 1.675, "bond_order": 0.71}]}, {"point": "intermediate 4", "what": "an intermediate with the bond whole, after the oxidant has split", "molecules": "SiH₆PO₂⁺ + C₂H₄O₂ + F⁻ + 3 H₂O", "free_energy_at_25_C_kJ_per_mol": {"ωB97M-V": -308.8, "PBE0-D3(BJ)": -308.4, "r²SCAN-D4": -310.3, "LC-ωPBE-D3(BJ)": -324.0, "ωB97M-V in C-PCM": -308.7}, "energy_without_thermal_terms_by_ωB97M-V_kJ_per_mol": -373.1, "centre": "Si2", "centre's_charge": 1.02, "centre's_neighbours": [{"atoms": "Si2–P3", "group": "PH₂(O), which leaves", "length_ang": 2.302, "bond_order": 0.79, "charge": 0.93}, {"atoms": "Si2–O1", "group": "OH", "length_ang": 1.634, "bond_order": 0.8, "charge": -0.94, "hydrogen_bonds_accepted": 0, "angle_from_the_leaving_atom": 107}, {"atoms": "Si2–H14", "group": "H", "length_ang": 1.474, "bond_order": 0.92, "charge": -0.14, "angle_from_the_leaving_atom": 105}, {"atoms": "Si2–H15", "group": "H", "length_ang": 1.47, "bond_order": 0.9, "charge": -0.16, "angle_from_the_leaving_atom": 109}]}, {"point": "saddle 7", "what": "Between the two ends of its descents, H18 moves from O4 to O12.", "unstable_mode_per_cm": "417i", "that_mode_mostly_changes": ["O4–H18", "O12–H18"], "free_energy_at_25_C_kJ_per_mol": {"ωB97M-V": -309.3, "PBE0-D3(BJ)": -312.2, "r²SCAN-D4": -316.3, "LC-ωPBE-D3(BJ)": -326.4, "ωB97M-V in C-PCM": -306.1}, "energy_without_thermal_terms_by_ωB97M-V_kJ_per_mol": -365.9, "note": "By ωB97M-V, with the thermal terms, it lies under a neighbouring minimum, and so is no barrier from that side.", "centre": "Si2", "centre's_charge": 1.0, "centre's_neighbours": [{"atoms": "Si2–P3", "group": "PH₂(O), which leaves", "length_ang": 2.299, "bond_order": 0.8, "charge": 0.97}, {"atoms": "Si2–O1", "group": "OH", "length_ang": 1.643, "bond_order": 0.78, "charge": -0.94, "hydrogen_bonds_accepted": 0, "angle_from_the_leaving_atom": 106}, {"atoms": "Si2–H14", "group": "H", "length_ang": 1.474, "bond_order": 0.92, "charge": -0.15, "angle_from_the_leaving_atom": 107}, {"atoms": "Si2–H15", "group": "H", "length_ang": 1.471, "bond_order": 0.9, "charge": -0.17, "angle_from_the_leaving_atom": 111}], "other_changing_bonds": [{"atoms": "O4–H18", "length_ang": 1.251, "bond_order": 0.38}, {"atoms": "O12–H18", "length_ang": 1.162, "bond_order": 0.46}]}, "intermediate 2", "saddle 4", "intermediate 3", "saddle 5", "the products' complex"], "barrier_at_25_C_kJ_per_mol": {"ωB97M-V": 98.9, "PBE0-D3(BJ)": 76.4, "r²SCAN-D4": 48.5, "LC-ωPBE-D3(BJ)": 114.8, "ωB97M-V in C-PCM": 98.8}}, "ways_into_side_wells": [{"from": "intermediate 2", "to": "an adduct, after the oxidant has split", "point": "held point 1", "what": "No lower saddle was found for this part, in which Si2–F9 forms. In its place this is the structure relaxed with Si2–F9 held apart, from which DFT falls to the bonded side when it's let go.", "force_left_on_that_bond_eV_per_ang": 0.11, "free_energy_at_25_C_kJ_per_mol": {"ωB97M-V": -250.0, "PBE0-D3(BJ)": -255.8, "r²SCAN-D4": -258.7, "LC-ωPBE-D3(BJ)": -269.0, "ωB97M-V in C-PCM": -242.0}, "energy_without_thermal_terms_by_ωB97M-V_kJ_per_mol": -313.6, "centre": "Si2", "centre's_charge": 0.98, "centre's_neighbours": [{"atoms": "Si2–P3", "group": "PH₂(O), which leaves", "length_ang": 2.297, "bond_order": 0.82, "charge": 1.0}, {"atoms": "Si2–O1", "group": "OH", "length_ang": 1.667, "bond_order": 0.73, "charge": -0.87, "hydrogen_bonds_accepted": 1, "angle_from_the_leaving_atom": 106}, {"atoms": "Si2–F9", "group": "F", "length_ang": 3.276, "bond_order": 0.03, "charge": -0.73, "hydrogen_bonds_accepted": 2, "angle_from_the_leaving_atom": 73}, {"atoms": "Si2–H14", "group": "H", "length_ang": 1.479, "bond_order": 0.91, "charge": -0.14, "angle_from_the_leaving_atom": 106}, {"atoms": "Si2–H15", "group": "H", "length_ang": 1.466, "bond_order": 0.93, "charge": -0.13, "angle_from_the_leaving_atom": 111}]}], "net_reaction": {"about": "That bond's reaction with the neutral reagent, between separate molecules in the continuum with no explicit water, each at 1 mol/L but for water, which is pure. The path's own products may differ from these, as by taking up water. Against eight measured equilibria, ωB97M-V's net reactions are 28 kJ/mol (109%) too favourable for the four in which HF replaces a borate's OH, and 6 (47%) off on average for the rest.", "smiles": "CC(=O)OO + O[SiH2]P >> CC(=O)O + O[SiH2]OP", "free_energy_at_25_C_kJ_per_mol": {"ωB97M-V": -402.3, "PBE0-D3(BJ)": -377.8, "r²SCAN-D4": -377.5, "LC-ωPBE-D3(BJ)": -394.1, "CCSD(T)": -405.0, "ωB97M-V in C-PCM": -403.8}, "energy_without_thermal_terms_by_ωB97M-V_kJ_per_mol": -408.1}, "other_saddles_or_held_points": {"about": "These are the structures' own B3LYP-D4 energies, with no thermal terms, above the reactants' complex. None is on the paths above.", "list": [{"between": ["intermediate 2", "an intermediate with the bond whole, after the oxidant has split"], "is_a_saddle": true, "energy_kJ_per_mol": -305.9, "changing_bonds_ang": ["O–H 1.47", "O–H 1.04", "O–H 1.20", "O–H 1.22"]}, {"between": ["intermediate 4", "an adduct, after the oxidant has split"], "is_a_saddle": true, "energy_kJ_per_mol": -295.3, "changing_bonds_ang": ["Si–O 2.39"]}, {"between": ["the products' complex", "intermediate 4"], "is_a_saddle": true, "energy_kJ_per_mol": -290.9, "changing_bonds_ang": ["Si–P 2.32", "Si–O 2.85"]}, {"between": ["an intermediate with the bond whole, after the oxidant has split", "an intermediate with the bond whole, after the oxidant has split"], "is_a_saddle": true, "energy_kJ_per_mol": -275.8, "changing_bonds_ang": ["F–H 3.89", "F–H 1.02", "O–H 1.40"]}, {"between": ["the reactants' complex", "an intermediate with the bond whole, after the oxidant has split"], "is_a_saddle": true, "energy_kJ_per_mol": 54.3, "changing_bonds_ang": ["P–O 2.33", "O–O 1.67"]}]}, "starts_in_the_search": 8556, "doubts": ["Some of these results are doubtful; see the notes after them."], "series": ["SiH₂(OH) bound to a dopant, in which what changes is the group that leaves", "SiH₂(OH)–PH₂ with each etchant"], "structures_ang": {"the separate cluster": ["O -0.618 0.122 1.534", "Si -0.725 0.323 -0.113", "P 1.170 -0.097 -1.269", "H -0.340 -0.743 1.875", "H -1.784 -0.552 -0.681", "H -1.094 1.745 -0.291", "H 2.025 0.583 -0.359", "H 1.367 -1.383 -0.695"], "the reactants' complex": ["O 2.024 0.933 -0.309", "Si 1.973 1.001 -1.969", "P 0.939 -0.745 -2.959", "O -1.860 -0.760 2.283", "O -2.198 0.284 1.364", "C -2.217 -0.121 0.077", "C -2.538 1.027 -0.830", "O -1.984 -1.260 -0.276", "F 0.430 0.072 2.946", "O 1.825 -1.090 1.339", "O 0.408 2.202 1.327", "O 0.231 -2.835 0.329", "H 1.380 1.488 0.233", "H 1.277 2.245 -2.379", "H 3.374 1.014 -2.455", "H 1.620 -1.731 -2.195", "H -0.206 -0.701 -2.123", "H -0.943 -0.447 2.594", "H -3.258 0.691 -1.589", "H -2.927 1.892 -0.281", "H -1.604 1.310 -1.344", "H 1.985 -0.385 0.634", "H 1.242 -0.608 2.079", "H 1.222 -1.805 0.915", "H 0.355 1.476 1.996", "H -0.493 2.286 0.980", "H 0.539 -3.102 -0.552", "H -0.596 -2.331 0.165"], "saddle 1": ["O -1.288 2.612 0.437", "Si -0.937 0.872 0.316", "P -2.912 0.134 1.158", "O -0.495 -1.092 -0.168", "O -0.082 -1.869 0.961", "C -0.708 -3.068 1.037", "C -0.277 -3.801 2.273", "O -1.511 -3.458 0.217", "F -0.293 4.194 -1.046", "O 1.516 2.878 -2.617", "O 1.376 -1.311 -1.691", "O 2.739 0.826 -1.364", "H -0.731 3.518 -0.386", "H -0.807 0.944 -1.155", "H 0.279 0.834 1.160", "H -3.010 1.110 2.187", "H -2.393 -0.880 2.002", "H 2.147 3.542 -2.933", "H 0.601 -3.340 2.742", "H -0.070 -4.847 2.010", "H -1.119 -3.785 2.984", "H -1.432 2.979 1.324", "H 1.057 -1.344 -2.609", "H 0.878 3.377 -2.061", "H 1.933 -0.448 -1.589", "H 0.471 -1.215 -0.988", "H 2.776 1.028 -0.416", "H 2.290 1.609 -1.785"], "intermediate 1": ["O -1.352 2.576 0.432", "Si -0.950 0.804 0.314", "P -2.935 0.135 1.200", "O -0.495 -1.029 -0.152", "O -0.104 -1.811 0.987", "C -0.722 -3.011 1.041", "C -0.309 -3.754 2.277", "O -1.510 -3.400 0.205", "F -0.233 4.111 -0.967", "O 1.479 2.827 -2.600", "O 1.448 -1.277 -1.717", "O 2.766 0.806 -1.440", "H -0.748 3.419 -0.312", "H -0.854 0.938 -1.160", "H 0.259 0.873 1.170", "H -2.983 1.096 2.244", "H -2.443 -0.913 2.019", "H 2.088 3.499 -2.944", "H 0.575 -3.310 2.751", "H -0.118 -4.804 2.014", "H -1.152 -3.724 2.986", "H -1.468 2.938 1.325", "H 1.130 -1.335 -2.635", "H 0.862 3.317 -2.007", "H 2.017 -0.375 -1.613", "H 0.609 -1.191 -1.089", "H 2.857 1.001 -0.493", "H 2.286 1.591 -1.836"], "saddle 2": ["O 0.815 -1.197 2.125", "Si 1.188 0.516 2.221", "P 2.233 2.425 1.294", "O 0.064 0.891 0.870", "O -1.226 0.012 0.895", "C -2.220 0.542 0.191", "C -3.452 -0.321 0.250", "O -2.139 1.588 -0.435", "F 2.287 -2.715 0.993", "O -1.091 0.916 -2.995", "O 0.936 0.294 -1.554", "O 1.446 -2.202 -1.547", "H -0.081 -1.415 1.813", "H 2.568 0.146 2.708", "H 0.440 1.028 3.392", "H 1.423 2.971 0.266", "H 3.110 1.725 0.423", "H 2.140 -2.429 -2.187", "H -4.285 0.296 0.619", "H -3.318 -1.198 0.894", "H -3.691 -0.642 -0.776", "H 1.668 -2.066 1.506", "H -1.637 1.321 -2.291", "H -0.917 1.628 -3.632", "H 0.635 0.540 -0.622", "H 0.157 0.512 -2.187", "H 1.136 -0.721 -1.569", "H 1.810 -2.446 -0.665"], "the products' complex": ["O -2.305 -1.263 2.112", "Si -2.813 -2.214 0.905", "P -1.340 2.151 0.647", "O -0.074 1.990 1.468", "O 0.824 1.585 -1.539", "C 1.959 1.485 -1.071", "C 3.163 1.104 -1.879", "O 2.204 1.679 0.212", "F -2.859 -1.367 -0.498", "O 0.225 -0.649 2.306", "O 1.249 -1.873 0.079", "O -0.379 -0.933 -1.933", "H -1.321 -1.038 2.208", "H -4.205 -2.615 1.167", "H -1.897 -3.338 0.628", "H -2.467 2.390 1.449", "H -1.303 3.225 -0.256", "H 1.336 1.844 0.704", "H 3.372 0.037 -1.691", "H 4.045 1.678 -1.561", "H 2.968 1.247 -2.948", "H -1.676 1.030 -0.124", "H 0.635 -1.092 1.521", "H 0.203 0.306 2.073", "H 1.160 -2.836 0.134", "H 0.655 -1.601 -0.665", "H -0.081 -0.002 -1.889", "H -1.277 -0.930 -1.560"], "saddle 3": ["O 0.376 1.408 2.348", "Si 1.932 1.013 2.754", "P 2.563 -0.727 1.439", "O 1.369 -1.312 -0.578", "O 0.501 -1.727 -1.939", "C -0.785 -1.522 -1.815", "C -1.556 -1.899 -3.056", "O -1.335 -1.059 -0.815", "F 1.558 1.212 -1.396", "O -2.451 1.496 -0.774", "O -0.022 2.452 -0.144", "O -1.043 -0.752 1.907", "H -0.249 0.627 2.225", "H 2.788 2.173 2.424", "H 2.041 0.673 4.194", "H 2.192 -1.816 2.261", "H 3.956 -0.738 1.709", "H 1.512 -0.365 -0.861", "H -0.915 -2.332 -3.832", "H -2.342 -2.613 -2.769", "H -2.043 -0.988 -3.438", "H 0.832 1.783 -0.835", "H -2.783 1.772 -1.643", "H -2.216 0.549 -0.878", "H 0.098 2.162 0.795", "H -0.940 2.152 -0.399", "H -1.972 -0.738 2.184", "H -1.066 -0.886 0.932"], "intermediate 2": ["O -1.102 -2.775 2.111", "Si 0.155 -3.568 1.435", "P 2.005 -2.208 1.405", "O 1.832 -0.892 0.648", "O -0.083 3.093 0.084", "C 0.115 3.150 -1.214", "C 0.128 4.547 -1.765", "O 0.276 2.153 -1.920", "F -1.484 -1.527 -1.789", "O -2.262 -0.879 0.660", "O 0.638 -0.499 -1.705", "O -0.186 0.848 1.305", "H -1.582 -2.071 1.587", "H 0.523 -4.720 2.284", "H -0.072 -3.949 0.022", "H 3.073 -2.984 0.901", "H 2.395 -1.996 2.745", "H 0.571 0.242 1.121", "H 0.304 4.536 -2.847", "H -0.835 5.035 -1.545", "H 0.913 5.131 -1.261", "H -0.499 -1.060 -1.750", "H -3.212 -0.715 0.760", "H -2.113 -1.119 -0.288", "H 1.094 -0.715 -0.845", "H 0.500 0.484 -1.697", "H -0.985 0.317 1.085", "H -0.105 2.140 0.474"], "saddle 4": ["O 0.188 -3.317 -3.510", "Si 0.884 -2.214 -2.459", "P -0.898 -1.374 -1.266", "O -1.240 0.103 -1.485", "O -1.696 -0.738 2.319", "C -1.382 0.439 2.212", "C -2.357 1.581 2.223", "O -0.120 0.827 2.057", "F 1.911 -0.518 -1.008", "O 0.828 1.585 -1.492", "O 0.709 3.056 0.635", "O 1.620 -1.011 1.530", "H -0.153 -4.148 -3.146", "H 1.796 -2.964 -1.577", "H 1.425 -1.208 -3.383", "H -0.684 -1.683 0.091", "H -2.005 -2.189 -1.585", "H 1.570 3.366 0.956", "H -2.413 2.001 1.205", "H -2.002 2.380 2.890", "H -3.351 1.235 2.530", "H 1.794 -0.847 0.562", "H 1.423 0.741 -1.271", "H -0.092 1.130 -1.524", "H 0.828 2.198 -0.677", "H 0.423 2.364 1.273", "H 2.463 -0.845 1.980", "H 0.532 0.050 1.921"], "intermediate 3": ["O 1.157 -0.634 -1.549", "Si 1.069 -1.733 -0.292", "P -1.367 -2.175 -0.991", "O -2.556 -1.129 -0.664", "O 0.164 1.703 0.719", "C -0.050 1.349 1.878", "C -1.425 1.170 2.449", "O 0.929 1.057 2.715", "F 2.675 -1.516 0.235", "O -0.559 0.566 -3.348", "O -1.898 1.336 -1.080", "O 3.293 0.835 1.596", "H 2.011 -0.178 -1.624", "H 1.190 -3.169 -0.627", "H 0.434 -1.347 0.981", "H -1.803 -3.314 -0.281", "H -1.631 -2.636 -2.306", "H -1.174 1.544 -0.444", "H -2.143 1.817 1.928", "H -1.437 1.360 3.530", "H -1.719 0.120 2.281", "H 3.195 0.011 1.075", "H -0.043 1.214 -3.851", "H 0.097 0.100 -2.779", "H -1.445 1.216 -1.950", "H -2.293 -0.150 -0.795", "H 3.500 1.522 0.943", "H 1.830 1.062 2.250"], "saddle 5": ["O 1.264 -0.553 -1.512", "Si 1.253 -1.680 -0.299", "P -1.557 -2.148 -1.021", "O -2.720 -1.048 -0.662", "O 0.214 1.683 0.716", "C -0.024 1.297 1.860", "C -1.409 1.075 2.389", "O 0.938 1.004 2.716", "F 2.802 -1.519 0.287", "O -0.566 0.418 -3.356", "O -1.852 1.394 -1.119", "O 3.363 0.911 1.699", "H 1.951 0.131 -1.456", "H 1.243 -3.065 -0.787", "H 0.470 -1.367 0.901", "H -1.980 -3.216 -0.191", "H -2.038 -2.722 -2.231", "H -1.121 1.562 -0.481", "H -2.131 1.697 1.847", "H -1.458 1.267 3.469", "H -1.664 0.015 2.218", "H 3.360 0.085 1.179", "H -0.084 1.006 -3.957", "H 0.124 0.017 -2.782", "H -1.404 1.199 -1.975", "H -2.395 -0.102 -0.792", "H 3.569 1.609 1.056", "H 1.851 1.051 2.284"], "saddle 6": ["O 2.030 -1.107 -1.259", "Si 1.763 -2.673 -0.813", "P 0.014 -2.734 0.631", "O -1.023 -0.648 0.901", "O -1.577 0.919 1.114", "C -0.799 1.570 1.944", "C -1.295 2.970 2.218", "O 0.227 1.116 2.446", "F 0.683 2.448 -1.317", "O -2.182 -0.682 -1.571", "O 0.148 0.439 -2.523", "O 2.223 0.906 0.428", "H 2.151 -0.394 -0.557", "H 2.975 -3.275 -0.206", "H 1.366 -3.411 -2.032", "H 0.700 -2.679 1.864", "H -0.253 -4.130 0.614", "H -1.487 -0.735 0.021", "H -0.519 3.677 1.886", "H -2.241 3.189 1.707", "H -1.420 3.085 3.306", "H 0.415 1.599 -1.846", "H -2.393 -1.549 -1.954", "H -2.999 -0.163 -1.646", "H -0.722 0.070 -2.234", "H 0.821 -0.197 -2.178", "H 1.781 1.578 -0.132", "H 1.613 0.808 1.187"], "intermediate 4": ["O 0.288 0.903 -2.735", "Si -0.427 1.650 -1.470", "P -2.143 0.282 -0.775", "O -2.359 -0.970 -1.724", "O 2.701 -1.001 -0.131", "C 1.909 -0.730 0.881", "C 2.621 -0.479 2.180", "O 0.683 -0.657 0.763", "F 1.587 -1.242 -2.321", "O -1.881 2.407 0.743", "O -0.596 0.945 2.634", "O -0.517 -2.683 -1.969", "H 0.824 0.063 -2.589", "H -1.093 2.860 -1.986", "H 0.488 1.896 -0.346", "H -3.371 0.945 -0.848", "H -2.025 -0.176 0.541", "H -1.587 -1.666 -1.798", "H 2.828 0.603 2.245", "H 1.979 -0.756 3.026", "H 3.577 -1.016 2.222", "H 2.193 -1.105 -1.026", "H -2.794 2.622 0.984", "H -1.489 1.952 1.533", "H -0.159 0.304 2.024", "H -1.178 0.407 3.191", "H 0.337 -2.177 -2.102", "H -0.399 -3.183 -1.147"], "saddle 7": ["O 0.294 1.072 -2.604", "Si -0.496 1.701 -1.308", "P -2.129 0.184 -0.746", "O -2.206 -1.047 -1.684", "O 2.721 -0.956 -0.070", "C 1.909 -0.734 0.942", "C 2.602 -0.521 2.257", "O 0.685 -0.675 0.807", "F 1.608 -1.134 -2.298", "O -1.944 2.431 0.890", "O -0.655 0.852 2.715", "O -0.378 -2.574 -2.067", "H 0.831 0.237 -2.499", "H -1.189 2.909 -1.792", "H 0.410 1.943 -0.174", "H -3.372 0.836 -0.805", "H -2.027 -0.219 0.593", "H -1.252 -1.832 -1.879", "H 2.818 0.556 2.353", "H 1.946 -0.815 3.086", "H 3.554 -1.067 2.299", "H 2.225 -1.035 -0.962", "H -2.890 2.508 1.084", "H -1.558 1.916 1.642", "H -0.197 0.245 2.087", "H -1.248 0.281 3.225", "H 0.480 -2.013 -2.195", "H -0.542 -3.049 -2.899"], "held point 1": ["O 2.202 -0.828 2.137", "Si 0.651 -1.323 1.783", "P -0.610 0.590 1.615", "O -0.537 1.359 0.299", "O 2.205 0.041 -1.034", "C 2.732 1.077 -0.654", "C 2.991 2.272 -1.523", "O 3.118 1.252 0.610", "F -2.233 -2.180 0.486", "O -1.971 0.498 -1.616", "O -1.094 -1.891 -1.748", "O -3.843 -0.330 -0.097", "H 2.869 0.459 1.155", "H 0.075 -2.095 2.905", "H 0.704 -2.034 0.502", "H -0.174 1.387 2.696", "H -1.927 0.262 1.990", "H -4.622 -0.708 -0.532", "H 4.022 2.629 -1.383", "H 2.314 3.084 -1.213", "H 2.809 2.026 -2.576", "H 2.416 -0.596 3.057", "H -1.529 -2.108 -0.854", "H -2.828 0.260 -1.088", "H -1.545 -2.443 -2.406", "H -1.571 -0.437 -1.810", "H -1.354 0.896 -0.892", "H -3.267 -1.118 0.191"]}, "notes_on_the_results": {"doubts": ["For saddle 4: the surface is so flat that the vibrations don't confirm it as a saddle."]}, "run_times": ["search by a learned potential (OrbMol-v2) plus a model of solvation, 2 runs (28 atoms): 338 to 857 s each on 32 vCPUs (AMD EPYC, Intel Xeon).", "convergence of saddles, with the descents to their ends, by B3LYP-D4 in C-PCM water, in PySCF, 14 runs (28 atoms): 410 to 1,767 s each on 8 vCPUs (AMD EPYC, Intel Xeon).", "relaxation of the lowest candidates by B3LYP-D4 in C-PCM water, in PySCF, 7 runs (28 atoms): 298 to 751 s each on 8 vCPUs (AMD EPYC, Intel Xeon).", "vibrations by B3LYP-D4 in C-PCM water, in PySCF, 16 runs (20 to 28 atoms): 291 to 1,831 s each on 16 vCPUs (AMD EPYC, Intel Xeon).", "def2-TZVPD single points in PySCF, in four functionals in SMD water, and in ωB97M-V also in C-PCM and a vacuum, 27 runs (8 to 28 atoms): 44 to 1,793 s each on 4 vCPUs (AMD EPYC, Intel Xeon).", "search by a learned potential (OrbMol-v2) plus a model of solvation, 4 runs (8 to 9 atoms): 22 to 279 s each on 4 vCPUs (AMD EPYC).", "relaxation of the lowest candidates by B3LYP-D4 in C-PCM water, in PySCF, 6 runs (8 to 20 atoms): 30 to 468 s each on 4 vCPUs (AMD EPYC, Intel Xeon).", "vibrations by B3LYP-D4 in C-PCM water, in PySCF, 4 runs (8 to 9 atoms): 50 to 124 s each on 4 vCPUs (AMD EPYC, Intel Xeon).", "search by a learned potential (OrbMol-v2) plus a model of solvation, 2 runs (20 atoms): 445 to 1,059 s each on 16 vCPUs (AMD EPYC)."]}